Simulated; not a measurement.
{"material": "amorphous SiO₂/largely crystalline HfO₂ with an oxide layer of 50% Tb and 50% Ti", "family": "dipole layers between amorphous silica and largely crystalline hafnia", "design": {"dopant": "Tb", "codopant": "Ti", "share": 50}, "added_cations_1e14_per_cm2": {"Tb": 3.63, "Ti": 3.63}, "method": "Learned potentials made this structure. NEP89 quenched the two films, and PET-MAD relaxed them, and then, with every mass set to 25 u, melted the middle of the stack at 5000 K, held it at 3200 K for 4.5 ps, cooled it to 1400 K in 9 ps and then to 100 K, and relaxed it. r²SCAN in our DFT code at 500 eV (PAW, Γ point, dipole correction) then relaxed it for up to 12 steps, towards 0.12 eV/Å. Atoms tagged 0 stayed where the potentials put them, and those tagged 2 moved as one body. The undoped stacks' and crystalline oxides' values were calculated beforehand in our DFT code, with the same PAW files. A threshold shift is the vacuum step of a blank, which is the same stack with a layer of HfO₂, less this stack's. The learned potential is poor for open 4f shells, so it melted Y in place of Tb, and only the DFT relaxation tells the two apart. There Tb is trivalent, with its 4f electrons held in the core, so their levels are left out of the gap.", "check_against_measurements": "This method missed its check: for six elements, differences between mean shifts were 0.32 V off, where 0.25 was allowed and predicting no change gives 0.44. That supports a large change's direction, and not its size. The other quantities are unchecked. No measured shift was compared for Tb. Measured with Ti alone, in other stacks: about +0.25 V for 1 nm of its oxide (Maeng et al., Applied Physics Letters 96, 082905, 2010).", "limits": "There is no silicon channel, gate metal or fixed charge, and the layer was put at the interface by hand. The potentials have no explicit long-range electrostatics. PET-MAD's energies favour large dipoles more than r²SCAN's do, so it probably exaggerates differences between layers. The slab's free faces can set its gap. The melt's height is fixed by an assumed volume for each oxide, which the added thickness mostly repeats.", "note": "This is one small glass. Its step scatters from glass to glass by 0.6 to 1.2 V, depending on the layer, so only the mean of many is a prediction. A state's shares are as our DFT code divides it among the atoms, and another division would give other shares.", "caution": "Some of these results are doubtful; see the notes after them.", "zero_of_the_shifts": "The blank only adds HfO₂ to HfO₂, which should shift nothing, yet its vacuum step lies 0.26 ± 0.05 V from that of the stack with no layer, for an unknown cause. So the zero of these shifts is unsure by about that much, and those from the blank were mostly more negative than the measured ones. This layer's mean shift is negative from the blank and positive from the stack with no layer, so the calculation doesn't show which way it moves a threshold.", "threshold_shift_of_all_cells_V": {"mean": -0.234, "standard_error": 0.068, "cells": 128, "mean_from_the_stack_with_no_layer": 0.031}, "r2SCAN": {"vacuum_step_hafnia_less_silica_eV": -1.756, "slab_gap_eV": 3.105, "highest_filled_state_shares": {"Si": 0.04, "O": 0.94, "Hf": 0.01, "Ti": 0.0, "Tb": 0.01}, "lowest_empty_state_shares": {"Si": 0.0, "O": 0.19, "Hf": 0.04, "Ti": 0.77, "Tb": 0.0}, "threshold_shift_V": 0.489, "largest_force_left_eV_per_angstrom": 0.14, "dopants": {"Tb": {"effective_coordination_number": 5.72, "oxygen_bond_angstrom": 2.302, "share_of_its_oxygens_on_Si": 0.45, "share_of_its_oxygens_on_Hf": 0.55}, "Ti": {"effective_coordination_number": 4.88, "oxygen_bond_angstrom": 1.918, "share_of_its_oxygens_on_Si": 0.24, "share_of_its_oxygens_on_Hf": 0.76}}, "Si_O_Si_bridges": 41, "oxygens_on_one_Si": 14, "O_O_bonds": 0}, "structure_from_the_learned_potentials": {"cell_angstrom": [10.5, 10.5, 29.0], "elements": "Si O Si O O O O O O Si O O Si O O O Si O O O Si O O O Si O O O O O Si O Si Si Si Si Si Si O O O O O Si Si O O O Si O O Si O Si Si O O Si O Si O O O O Si O O O O O Si O O O O Hf O O O O Hf O O Hf O Hf Hf O O O O O Hf O Hf O Hf O Hf Hf Hf O Hf O Hf O Hf O Hf O O Hf O O Hf O Hf O O O O O O Hf Hf Hf Hf O O O O Hf O O O O O O O O O Hf O O Ti O O Ti O Tb O Tb O Tb O O Ti O O Ti O O O Tb O O", "tags": "1101011001111011100000001111101011110001110010010010100110011011100100011222211212221212111121121112121222112221121122111211122112222222111122121111111111111111111111", "positions_angstrom": [[9.945, 3.743, 11.666], [9.057, 3.799, 10.303], [9.562, 9.841, 6.43], [0.284, 7.686, 11.941], [8.583, 8.67, 5.822], [1.002, 4.462, 11.64], [9.241, 4.1, 18.318], [3.155, 3.699, 7.985], [9.185, 4.072, 5.725], [5.43, 3.4, 11.143], [3.846, 0.285, 9.351], [8.754, 0.284, 13.263], [8.073, 7.423, 9.384], [2.905, 9.26, 7.717], [4.31, 8.412, 10.157], [5.223, 2.027, 10.385], [3.14, 9.307, 9.341], [1.441, 1.63, 7.42], [7.373, 2.01, 5.904], [2.531, 6.176, 7.435], [7.741, 3.559, 6.356], [5.068, 5.57, 7.714], [2.299, 7.861, 5.494], [6.284, 1.317, 8.176], [10.037, 0.586, 12.305], [1.645, 3.008, 9.78], [9.56, 8.024, 9.638], [6.342, 4.331, 10.151], [4.713, 5.781, 16.417], [8.574, 0.166, 7.446], [1.667, 0.602, 14.405], [7.752, 3.458, 8.011], [5.802, 8.75, 10.856], [5.398, 0.779, 9.434], [7.811, 4.334, 9.397], [4.276, 5.563, 14.847], [7.122, 0.737, 6.919], [2.515, 6.272, 5.817], [0.587, 4.054, 7.44], [10.054, 2.179, 12.006], [2.114, 4.128, 17.546], [3.056, 5.367, 9.836], [2.121, 0.061, 5.516], [1.067, 1.28, 5.851], [6.254, 5.443, 16.858], [4.037, 5.784, 5.34], [10.129, 0.573, 5.517], [10.011, 10.134, 11.003], [3.575, 5.255, 8.269], [0.416, 9.106, 6.941], [8.207, 5.85, 9.066], [7.108, 8.424, 6.52], [9.129, 4.523, 12.852], [5.492, 5.781, 6.154], [1.964, 9.177, 6.391], [5.885, 9.014, 12.461], [0.97, 0.286, 12.98], [1.657, 3.068, 8.157], [7.347, 8.009, 8.08], [2.373, 4.15, 10.735], [6.286, 10.106, 10.097], [6.373, 9.893, 6.361], [1.681, 8.994, 10.007], [3.754, 3.707, 11.581], [0.184, 8.671, 10.676], [0.985, 2.749, 5.142], [1.237, 5.369, 5.269], [3.098, 10.311, 14.312], [6.233, 7.219, 5.888], [6.572, 4.59, 5.828], [0.334, 4.105, 5.839], [6.138, 4.178, 17.946], [7.652, 6.788, 20.216], [2.412, 8.249, 22.037], [0.649, 3.315, 23.852], [4.161, 7.135, 22.324], [5.906, 5.728, 21.838], [0.597, 9.517, 20.134], [4.192, 1.65, 20.093], [7.665, 0.508, 23.789], [5.899, 0.204, 19.702], [4.157, 3.319, 23.851], [0.655, 0.506, 23.795], [4.154, 1.884, 22.326], [6.4, 6.678, 17.969], [0.661, 7.132, 22.331], [9.368, 5.647, 19.697], [7.653, 3.318, 23.848], [4.113, 9.64, 19.911], [3.677, 8.43, 16.339], [4.099, 6.985, 14.103], [0.4, 5.127, 15.085], [9.403, 4.468, 23.425], [0.628, 1.621, 20.181], [5.971, 5.578, 19.735], [2.399, 0.472, 21.84], [9.407, 0.196, 19.795], [4.092, 4.41, 19.499], [3.916, 8.336, 18.329], [2.403, 4.467, 23.426], [2.36, 0.3, 19.76], [5.905, 3.0, 22.03], [9.544, 0.784, 16.489], [4.153, 5.759, 23.792], [0.651, 1.882, 22.323], [4.167, 8.567, 23.852], [4.113, 2.76, 18.254], [0.643, 6.923, 20.23], [5.906, 4.469, 23.42], [7.66, 8.568, 23.85], [5.911, 8.252, 22.029], [7.384, 9.433, 13.844], [0.727, 4.447, 19.839], [9.404, 5.728, 21.845], [2.402, 5.563, 19.628], [5.408, 4.527, 14.338], [9.414, 9.72, 23.421], [9.414, 8.25, 22.037], [7.848, 2.153, 16.341], [0.209, 2.601, 16.451], [7.686, 9.626, 19.647], [0.666, 8.564, 23.858], [8.389, 7.829, 14.021], [0.59, 2.943, 18.472], [6.188, 0.871, 16.268], [7.656, 1.884, 22.319], [5.914, 9.717, 23.421], [9.337, 1.631, 18.369], [2.204, 7.009, 18.286], [5.908, 0.475, 21.838], [7.652, 5.76, 23.798], [7.661, 7.135, 22.325], [4.157, 0.508, 23.794], [2.402, 2.996, 22.04], [9.409, 0.474, 21.834], [2.397, 5.724, 21.842], [9.623, 7.119, 18.272], [2.357, 1.726, 18.325], [4.252, 6.91, 20.006], [4.47, 2.131, 16.346], [0.655, 5.757, 23.802], [2.412, 9.717, 23.426], [7.537, 4.252, 20.019], [9.403, 3.002, 22.032], [1.437, 3.872, 15.67], [7.963, 10.036, 16.022], [9.831, 9.683, 17.936], [4.115, 8.78, 14.715], [7.684, 1.656, 20.193], [9.988, 6.486, 13.524], [5.73, 9.539, 15.103], [7.831, 8.456, 17.779], [6.053, 1.684, 18.292], [4.245, 2.631, 14.087], [3.007, 4.553, 14.778], [0.618, 0.09, 15.516], [7.741, 2.964, 18.686], [2.023, 2.206, 14.525], [6.179, 1.581, 14.444], [0.676, 8.216, 18.757], [7.436, 5.254, 15.835], [2.19, 9.427, 18.265], [6.17, 3.164, 12.503], [7.415, 3.563, 14.32], [5.698, 9.567, 17.914], [6.978, 7.643, 10.574]]}, "structure_after_r2SCAN": {"cell_angstrom": [10.5, 10.5, 29.0], "elements": "Si O Si O O O O O O Si O O Si O O O Si O O O Si O O O Si O O O O O Si O Si Si Si Si Si Si O O O O O Si Si O O O Si O O Si O Si Si O O Si O Si O O O O Si O O O O O Si O O O O Hf O O O O Hf O O Hf O Hf Hf O O O O O Hf O Hf O Hf O Hf Hf Hf O Hf O Hf O Hf O Hf O O Hf O O Hf O Hf O O O O O O Hf Hf Hf Hf O O O O Hf O O O O O O O O O Hf O O Ti O O Ti O Tb O Tb O Tb O O Ti O O Ti O O O Tb O O", "tags": "1101011001111011100000001111101011110001110010010010100110011011100100011222211212221212111121121112121222112221121122111211122112222222111122121111111111111111111111", "positions_angstrom": [[10.059, 3.82, 11.562], [9.173, 3.817, 10.201], [9.562, 9.841, 6.43], [0.283, 7.731, 11.935], [8.583, 8.67, 5.822], [1.068, 4.564, 11.586], [9.552, 4.416, 18.108], [3.155, 3.699, 7.985], [9.185, 4.072, 5.725], [5.421, 3.433, 11.027], [3.756, 0.361, 9.321], [9.075, 0.562, 13.477], [8.069, 7.512, 9.415], [2.905, 9.26, 7.717], [4.315, 8.534, 10.18], [4.957, 2.375, 9.948], [3.111, 9.363, 9.34], [1.441, 1.63, 7.42], [7.373, 2.01, 5.904], [2.531, 6.176, 7.435], [7.741, 3.559, 6.356], [5.068, 5.57, 7.714], [2.299, 7.861, 5.494], [6.284, 1.317, 8.176], [10.232, 0.706, 12.327], [1.68, 3.038, 9.788], [9.55, 8.132, 9.641], [6.464, 4.415, 10.236], [5.097, 5.796, 16.083], [8.574, 0.166, 7.446], [1.949, 0.722, 14.245], [7.752, 3.458, 8.011], [5.771, 8.943, 10.907], [5.276, 0.933, 9.381], [7.874, 4.377, 9.386], [4.611, 5.632, 14.521], [7.122, 0.737, 6.919], [2.515, 6.272, 5.817], [0.587, 4.054, 7.44], [10.216, 2.274, 11.949], [2.402, 4.37, 17.216], [3.11, 5.402, 9.83], [2.121, 0.061, 5.516], [1.067, 1.28, 5.851], [6.636, 5.596, 16.552], [4.037, 5.784, 5.34], [10.129, 0.573, 5.517], [9.99, 10.183, 11.099], [3.575, 5.255, 8.269], [0.416, 9.106, 6.941], [8.228, 5.927, 9.156], [7.108, 8.424, 6.52], [9.189, 4.585, 12.719], [5.492, 5.781, 6.154], [1.964, 9.177, 6.391], [5.867, 9.187, 12.523], [1.231, 0.373, 12.833], [1.657, 3.068, 8.157], [7.347, 8.009, 8.08], [2.432, 4.19, 10.727], [6.14, 10.397, 10.272], [6.373, 9.893, 6.361], [1.658, 9.069, 10.018], [3.807, 3.793, 11.6], [0.173, 8.738, 10.693], [0.985, 2.749, 5.142], [1.237, 5.369, 5.269], [3.42, 10.498, 14.167], [6.233, 7.219, 5.888], [6.572, 4.59, 5.828], [0.334, 4.105, 5.839], [6.51, 4.421, 17.745], [7.948, 7.205, 19.936], [2.724, 8.661, 21.814], [0.961, 3.727, 23.63], [4.473, 7.547, 22.101], [6.219, 6.14, 21.616], [0.912, 9.886, 19.944], [4.492, 2.041, 19.887], [7.977, 0.92, 23.566], [6.157, 0.539, 19.529], [4.469, 3.731, 23.628], [0.968, 0.918, 23.572], [4.467, 2.296, 22.103], [6.777, 6.87, 17.618], [0.973, 7.544, 22.108], [9.695, 5.981, 19.472], [7.965, 3.73, 23.626], [4.376, 10.008, 19.73], [3.906, 8.526, 16.135], [4.39, 7.093, 13.876], [0.699, 5.351, 14.872], [9.716, 4.88, 23.203], [0.913, 2.006, 19.937], [6.306, 5.929, 19.474], [2.712, 0.884, 21.618], [9.712, 0.566, 19.576], [4.398, 4.793, 19.209], [4.168, 8.681, 18.11], [2.715, 4.879, 23.203], [2.651, 0.658, 19.547], [6.217, 3.412, 21.808], [9.798, 1.029, 16.226], [4.466, 6.171, 23.569], [0.963, 2.294, 22.101], [4.48, 8.979, 23.63], [4.415, 3.099, 18.008], [0.931, 7.296, 20.033], [6.218, 4.881, 23.197], [7.973, 8.98, 23.627], [6.224, 8.664, 21.806], [7.49, 9.74, 13.781], [1.064, 4.811, 19.556], [9.716, 6.14, 21.622], [2.72, 5.939, 19.461], [5.698, 4.614, 13.88], [9.726, 10.132, 23.199], [9.727, 8.662, 21.814], [8.082, 2.341, 16.058], [0.478, 2.834, 16.205], [7.97, 10.032, 19.476], [0.978, 8.976, 23.635], [8.446, 8.115, 13.968], [0.889, 3.272, 18.185], [6.442, 1.01, 16.18], [7.968, 2.296, 22.097], [6.226, 10.129, 23.198], [9.6, 1.939, 18.101], [2.486, 7.345, 18.109], [6.221, 0.887, 21.616], [7.964, 6.172, 23.575], [7.973, 7.547, 22.102], [4.47, 0.92, 23.571], [2.714, 3.408, 21.818], [9.722, 0.886, 21.611], [2.71, 6.136, 21.62], [9.964, 7.409, 18.045], [2.678, 2.05, 18.102], [4.601, 7.286, 19.764], [4.809, 2.379, 16.147], [0.967, 6.169, 23.58], [2.725, 10.129, 23.203], [7.874, 4.648, 19.819], [9.715, 3.414, 21.809], [1.733, 4.066, 15.39], [8.197, 10.244, 15.971], [10.133, 9.982, 17.778], [4.416, 8.882, 14.508], [8.025, 2.066, 19.994], [9.912, 6.581, 13.52], [5.986, 9.557, 15.13], [8.113, 8.72, 17.687], [6.36, 1.975, 18.12], [4.467, 2.619, 13.876], [3.332, 4.634, 14.523], [0.925, 0.252, 15.394], [8.054, 3.293, 18.494], [2.253, 2.332, 14.301], [6.431, 1.418, 14.269], [0.964, 8.588, 18.551], [7.761, 5.303, 15.487], [2.478, 9.782, 18.044], [6.155, 2.786, 12.267], [7.617, 3.501, 14.035], [5.95, 9.862, 17.756], [6.989, 7.888, 10.586]]}, "notes_on_the_results": {"known_limit": "Where our DFT code holds a lanthanide's 4f shell in the core, it uses pslibrary's PAW files with an added f projector. That projector was set by agreement with VASP, so a repeat in VASP isn't wholly independent. "}, "run_times": ["melt and quench of 2 cells with the learned potential PET-MAD, 64 runs (166 atoms): 2,041 to 7,983 s each on 4 vCPUs (AMD EPYC, Intel Xeon).", "r²SCAN relaxation in our DFT code, 128 runs (166 atoms): 125 to 1,268 s each on 16 vCPUs (AMD EPYC, Intel Xeon).", "HSE06 single point in our DFT code, 4 runs (166 atoms): 578 to 921 s each on 16 vCPUs (AMD EPYC, Intel Xeon)."]}